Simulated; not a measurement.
{"material": "amorphous As₇Se₆₅Te₂₈", "family": "infrared chalcogenide glasses", "design": {"base": "Se", "second": "As", "second_percent": 7, "third": "Te", "third_percent": 28, "fourth": null, "fourth_percent": 0}, "nominal_atomic_percent": {"As": 7.0, "Se": 65.0, "Te": 28.0}, "method": "One cell of this glass. A learned potential (a NEP) made a melt of about 100 atoms at 1400 K. The DFT code then cooled it on r²SCAN+rVV10's own forces, from 1200 to 300 K at 14 K/ps under 0.3 GPa, at Γ, with large-core PAW datasets, a cutoff of 300 eV, a smearing of 0.15 eV, steps of 10 fs and a loose convergence of the electrons. It then relaxed the atoms and the volume at 0 K, with its usual datasets. One cell's values scatter about the glass's. The load was chosen to bring six trial glasses near their measured densities when a learned potential cooled them. So fast a quench leaves more disorder than a real glass has, and the composition may really crystallise or unmix. The DFT code calculated the cells in r²SCAN+rVV10 at Γ, without spin. A cell counts as relaxed if no force is over 0.15 eV/Å. A learned potential proposes how the ions follow a strain or a field, and directions in which it slides are pinned. That can leave one cell's modulus a fifth too high. The moduli are Voigt's averages, an upper bound. Neighbours are counted within 0.4 Å of the sum of their covalent radii but not across four-membered rings, and their means are over the atoms. The mean bond length averages each kind of bond's median. The formation energy is from the elements' crystals, in the same build and at the same cutoff but on their own k-meshes, with no correction. The electrons' responses are plain r²SCAN's. ε∞ and the Born charges are by perturbation theory, on a shifted 2×2×2 mesh. The spectrum is the DFT code's, of independent electrons on a 2×2×2 mesh, with the empty bands raised by HSE06's shift. Tauc's line is fitted where α is 100,000 to 400,000 per cm. The index is at 1550 nm, from that spectrum alone. The index leaves out the defects' absorption, below the Tauc gap or under 0.25 eV in r²SCAN. From that cut up to the foot of the range of Tauc's fit, or to 0.2 eV above the cut if that is higher, ε₂ is capped by a curve of Tauc's form, (1 − cut/E)², which is scaled to meet the spectrum there, so that ε₂ falls to zero with no step. That shape is a choice. The cut, and the share of ε₂ that the cap keeps, are the whole glass's. A nearly gapless cell's index can be a fifth from the others'.", "check_against_measurements": "None of these values has been checked against measurements.", "atoms_in_the_cell": {"As": 8, "Se": 66, "Te": 28}, "density_g_per_cm3": 4.661, "youngs_modulus_gpa": null, "mean_coordination": 2.078, "mean_bond_length_angstrom": 2.48, "formation_energy_ev_per_atom": 0.059, "static_dielectric_constant": 10.749, "refractive_index": 2.956, "tauc_gap_ev": null, "bulk_modulus_gpa": null, "shear_modulus_gpa": null, "electronic_dielectric_constant": 8.857, "hse06_gap_between_levels_at_gamma_ev": 1.58, "failures": [], "structure_relaxed_by_dft": {"cubic_cell_side_angstrom": 14.952, "positions_angstrom": {"As": [[9.119, 13.34, 14.305], [0.236, 12.778, 12.735], [6.348, 12.204, 1.403], [2.45, 4.177, 5.4], [6.278, 1.597, 2.63], [5.48, 4.024, 7.69], [14.806, 5.468, 11.412], [13.027, 10.293, 6.646]], "Se": [[7.97, 12.543, 4.4], [4.473, 11.8, 8.162], [1.428, 2.037, 14.857], [13.764, 5.425, 5.704], [12.422, 3.455, 2.465], [3.907, 7.664, 7.077], [3.145, 12.136, 4.133], [11.313, 10.846, 4.99], [9.499, 7.294, 11.524], [12.594, 2.029, 9.055], [10.608, 12.172, 12.787], [5.351, 5.238, 0.959], [14.513, 5.456, 9.006], [10.548, 8.78, 4.207], [6.019, 9.603, 4.759], [5.18, 14.761, 3.852], [2.493, 13.793, 12.94], [3.086, 3.645, 7.685], [10.45, 13.969, 9.09], [2.015, 6.562, 11.531], [6.024, 8.106, 13.24], [4.453, 5.331, 4.716], [7.479, 4.248, 0.744], [8.338, 11.319, 2.438], [5.964, 7.257, 8.144], [12.328, 6.812, 13.832], [8.596, 0.233, 12.768], [0.622, 5.749, 0.037], [5.41, 2.276, 13.932], [11.349, 0.938, 0.135], [12.19, 8.157, 7.335], [13.434, 7.423, 11.869], [1.52, 10.485, 7.148], [10.708, 9.382, 8.711], [6.924, 9.312, 8.851], [6.45, 2.255, 6.316], [10.304, 2.741, 3.418], [10.327, 5.75, 13.078], [0.612, 3.784, 1.243], [14.461, 14.598, 6.443], [7.083, 12.039, 14.049], [8.74, 5.268, 8.471], [3.726, 1.31, 4.915], [13.563, 10.35, 10.516], [12.838, 14.167, 14.834], [13.527, 12.751, 3.349], [4.673, 1.078, 0.902], [5.049, 10.146, 1.064], [4.135, 10.999, 11.964], [0.248, 1.621, 5.377], [13.893, 14.053, 11.149], [4.756, 8.773, 11.383], [8.064, 0.242, 1.704], [12.536, 2.769, 13.886], [1.657, 14.457, 9.16], [2.597, 7.082, 0.554], [14.136, 10.871, 0.861], [5.806, 2.843, 9.77], [1.946, 8.801, 14.011], [6.736, 7.633, 3.831], [4.154, 4.158, 2.617], [11.039, 5.566, 9.106], [0.067, 9.766, 5.407], [8.893, 5.715, 2.013], [12.595, 14.037, 5.117], [1.672, 0.975, 3.646]], "Te": [[11.554, 3.667, 10.71], [9.407, 12.125, 10.546], [14.569, 14.448, 1.763], [0.064, 2.997, 8.836], [9.336, 14.664, 3.836], [6.707, 0.264, 7.876], [8.366, 9.115, 12.906], [8.988, 1.094, 9.237], [12.514, 5.75, 3.487], [14.606, 1.852, 12.912], [1.124, 6.431, 5.33], [10.487, 3.208, 5.88], [13.491, 12.46, 9.122], [1.719, 10.844, 0.635], [5.713, 4.857, 11.38], [3.78, 9.957, 3.385], [2.577, 0.723, 11.239], [3.292, 4.557, 12.566], [2.032, 8.504, 8.655], [13.943, 8.536, 1.965], [3.441, 14.03, 7.4], [1.058, 10.759, 11.215], [7.866, 7.985, 1.47], [8.943, 5.536, 5.978], [6.108, 0.362, 12.37], [11.213, 8.673, 1.714], [5.632, 12.339, 10.357], [8.725, 10.073, 7.215]]}}, "notes_on_the_results": {"why_null": "Values of tauc_gap_ev that aren't known to be sound are left out. Values of youngs_modulus_gpa, bulk_modulus_gpa and shear_modulus_gpa that aren't known to be sound are left out."}, "run_times": ["melt and quench on a learned NEP in LAMMPS, and an anneal on PET-MAD-S 1.6, of which only 4 hot melts are used here, 6 runs (98 to 102 atoms): 1,191 to 1,711 s each on 4 vCPUs (AMD EPYC).", "r²SCAN+rVV10 dynamics in the DFT code, for one of a quench's four stages, 16 runs (98 to 102 atoms): 155 to 273 s each on one H100.", "r²SCAN+rVV10 relaxation, 4 runs (98 to 102 atoms): 274 to 1,514 s each on 8 vCPUs (AMD EPYC, Intel Xeon).", "r²SCAN optical spectrum and HSE06 levels in the DFT code, 4 runs (98 to 102 atoms): 381 to 552 s each on 16 vCPUs (Intel Xeon).", "r²SCAN+rVV10 elastic constants in the DFT code, with the ions' moves proposed by the learned potential PET-MAD-S 1.6, 4 runs (98 to 102 atoms): 272 to 513 s each on 16 vCPUs (AMD EPYC, Intel Xeon).", "r²SCAN response to a field in the DFT code, 3 runs (98 to 102 atoms): 21 to 23 s each on one H100.", "r²SCAN+rVV10 force constants in the DFT code, along moves proposed by the learned potential PET-MAD-S 1.6, 3 runs (98 to 102 atoms): 202 to 242 s each on 16 vCPUs (AMD EPYC, Intel Xeon)."]}